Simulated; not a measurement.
{"formula": "Pt2RhSn", "space_group": "P4/mmm", "property": "phonon-limited electrical resistivity", "method": {"name": "Harmonic phonons and their coupling to the electrons by linear response in r²SCAN, without spin–orbit coupling, and then the Boltzmann equation, whose result our own script scales to the converged plasma energy", "program": "dft", "known_error": "In our tests it gave 0.35 to 1.6 times the measured resistivities of 37 compounds, and typically 0.85 times."}, "notes": ["The mesh of phonons stands for a supercell 12 Å wide. The electrons' smearing of 0.4 eV, with which the phonons were calculated, can hide a weak charge-density wave. For the sums over the Fermi surface, the phonons and their coupling were interpolated onto a much denser mesh.", "The resistivity that is given without an axis is the inverse of the conductivity's mean over directions, the mean free path is a mean too, and the plasma energy a root mean square.", "Spin–orbit coupling is left out, which may matter with Pt.", "In our tests on 20 superconductors, λ in r²SCAN was typically 1.5 times the value inferred from experiment."], "caution": "Some of these results are doubtful; see the notes after them.", "values": {"resistivity_300K_microohm_cm": 45, "resistivity_by_axis_300K_microohm_cm": {"a": 49, "c": 38}, "resistivity_rise_300K_percent_per_K": 0.35, "resistivity_77K_microohm_cm": 8.7, "resistivity_of_8nm_wire_along_best_of_three_axes_300K_microohm_cm": 50, "current_weighted_mean_free_path_300K_nm": 3.6, "drude_lifetime_300K_fs": 9.7, "electronic_thermal_conductivity_by_wiedemann_franz_300K_W_per_m_K": 16, "plasma_energy_eV": 3.4, "plasma_energy_by_axis_eV": {"a": 3.2, "c": 3.6}, "root_mean_square_fermi_speed_1e6_m_per_s": 0.32, "states_of_both_spins_at_fermi_level_per_eV_per_atom": 0.68, "electron_phonon_coupling_lambda": 0.4, "transport_electron_phonon_coupling": 0.45, "phonon_energy_below_which_half_of_the_transport_coupling_lies_meV": 12, "phonon_energy_below_which_half_of_the_resistivity_at_77K_lies_meV": 11}, "structure": {"cell": {"a": 3.953, "c": 4.057}, "sites": [["Pt", "2e", 0, 0.5, 0.5], ["Rh", "1a", 0, 0, 0], ["Sn", "1c", 0.5, 0.5, 0]], "relaxed_in": "r²SCAN", "starting_structure": "a calculated one from the Open Quantum Materials Database"}, "ground_state": {"method": "r²SCAN", "program": "dft", "energy_above_hull_meV_per_atom": 0, "magnetic_order": "none"}, "notes_on_the_results": {"notes": ["In μΩ cm, the resistivity is 1207 times the transport coupling, λ_tr, over the square of the plasma energy in eV, times 0.98 for how fully 300 K excites the phonons, and times 0.95 for the rest: the current favours the states that scatter least, and the bands change within kT of the Fermi level. The rise with temperature and the value at 77 K are by Ziman's formula, which at 77 K lay 10 to 80% above the full Boltzmann equation in our tests.", "The wire is a square one along c, the best of three directions at right angles, whose walls scatter every electron diffusely. Wires in other directions may differ: in our two tests on cubic metals, they gave up to 7% more in NiAl, and about twice as much in ReO₃.", "The mean free path isn't scaled to the converged plasma energy, and its convergence with the mesh for the Fermi surface wasn't checked. With an eighth of the points on the mesh for the Fermi surface, the resistivity comes out 1% lower, and the wire's differs by 1%. The full mesh's density of states is within 3% of the converged one. The phonons' own mesh wasn't refined. The phonons were calculated directly at none of the wavevectors that would double the primitive cell, so an instability there could be missed."]}, "run_times": {"this_property": ["r²SCAN single point (4 atoms, 128 k-points): 4 s on 4 vCPUs (Intel Xeon).", "r²SCAN relaxation (4 atoms, 588 k-points, 3 steps): 7 s on 4 vCPUs (Intel Xeon).", "r²SCAN relaxation (4 atoms, 3,168 k-points, 3 steps): 8 s on 16 vCPUs (Intel Xeon).", "r²SCAN DFPT electron–phonon coupling with its ground state, Boltzmann resistivity and Eliashberg equations (4 atoms, 9×9×9 k-mesh, 3×3×3 q-mesh, 22×22×22 fine k- and q-mesh): 3.7 min on 60 vCPUs (Intel Xeon).", "Together these used 3.7 vCPU-hours."]}}